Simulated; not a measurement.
{"formula": "BaSr2GaO4F", "space_group": "I4/mcm", "property": "point defect", "of": {"defect": "V on Ga's site"}, "method": {"name": "DD-RSH-CAM supercell at one k-point, with the atoms held where r²SCAN left them after a search in PBEsol, and corrected for its size", "program": "Our DFT code for the hybrid's energies, with VASP 6.6.1 for the search and the defect's orbitals, our DFT code for the band gap and the permittivities, and pydefect 0.10.1 for the correction", "known_error": "Only four levels of V to Ni in semiconductors were checked, which were 0.5 eV from measured ones on average and up to 1.2. Those checks against measurement, and any on this hybrid's levels in the notes, took its energies from VASP, and weren't repeated with our DFT code's, which are used here."}, "notes": ["Charges from +2 to −4 were calculated, in a supercell of 72 atoms whose images lie 9.8 Å apart. There, at one mean-value k-point, away from Γ, VASP relaxed 37 defect structures with PBEsol, and then, with r²SCAN, the best at each charge that the defect held. A relaxation stops, often at its first step in the second functional, once it is predicted to gain under 4 meV more in the first or 8 meV in the second, and that gain is counted. One that runs out of steps may have up to 50 meV left. The size correction (after Kumagai and Oba) uses a static permittivity of 13.5 to 14.7 by axis.", "Where V has a partly filled d or f shell, its levels are less sure, since its structures and spins come from semilocal functionals, and a hybrid too can misplace such a shell.", "Only the nearest neighbours are listed, so longer bonds may be left out.", "In our tests on nine oxides of Zn, Cd or main-group metals, DD-RSH-CAM's gap was always wider than the measured one, by 0.7 eV on average. So this gap may be too wide, and levels may lie nearer one edge or both than is given.", "The remaining notes are on the crystal's structure and ground state.", "The gap in r²SCAN is typically 20 to 30% too narrow, by our tests."], "caution": "Some of these results are doubtful; see the notes after them.", "structure": {"cell": {"a": 6.904, "c": 11.427}, "sites": [["Ba", "4a", 0, 0, 0.25], ["Sr", "8h", 0.1676, 0.6676, 0], ["Ga", "4b", 0, 0.5, 0.25], ["O", "16l", 0.1432, 0.6432, 0.3577], ["F", "4c", 0, 0, 0]], "relaxed_in": "r²SCAN", "starting_structure": "a calculated one from the Materials Cloud three-dimensional crystals database, as copied in the data set Massive Atomic Diversity"}, "values": {"host_band_gap_eV": 7.43, "stable_charges": [2, 1, 0, -1], "transition_levels": [{"charges": "+2/+1", "above_valence_band_eV": 2.97, "below_conduction_band_eV": 4.45}, {"charges": "+1/0", "above_valence_band_eV": 4.19, "below_conduction_band_eV": 3.23}, {"charges": "0/-1", "above_valence_band_eV": 6.29, "below_conduction_band_eV": 1.14}]}, "ground_state": {"method": "r²SCAN", "program": "our DFT code", "energy_above_hull_meV_per_atom": 0, "magnetic_order": "none"}, "notes_on_the_results": {"notes": ["VASP then ran DD-RSH-CAM on nine of the defect's structures and on the perfect cell, with the atoms held. Those are the states that were stable in r²SCAN or might become so, with any other spin that lay lowest in PBEsol but that neither of the two could hold, and the hybrid hasn't tested any other charge. The valence-band top is the perfect cell's highest level, moved by r²SCAN's step from its k-point to the true top, and the gap of 7.4 eV is DD-RSH-CAM's by our DFT code. DD-RSH-CAM's share of exact exchange falls from 100% at short range to 29% at long range, which is the inverse of the crystal's electronic permittivity, and is half way between at 0.3 Å. Our DFT code then ran each of VASP's DD-RSH-CAM supercells again, with its own PAW files, starting from VASP's spins, and sought no other spin. The hybrid's energies and forces, the potentials for its size corrections and the perfect cell's levels are all our DFT code's. VASP's runs give only the shapes and heights of the defect's orbitals, which decide whether a state counts, and the atoms' shares of the spin.", "As the Fermi level rises through the gap, the defect's charge goes from +2 to +1, then 0, then −1. (+2/+1) lies 2.97 eV above the valence-band top and 4.45 eV below the conduction-band bottom. (+1/0) lies 4.19 eV above the valence-band top and 3.23 eV below the conduction-band bottom. (0/−1) lies 6.29 eV above the valence-band top and 1.14 eV below the conduction-band bottom.", "Counting from the valence-band top, the study from r²SCAN's energies, in HSE06's gap of 5.7 eV, has (+2/+1) at 2.76 eV; (+1/0) at 3.75 eV; (0/−1) at 5.03 eV. That puts (+2/+1) 2.97 eV, (+1/0) 1.98 eV and (0/−1) 0.70 eV below HSE06's conduction-band bottom.", "At a charge of +2, it has 4 O at 1.73 Å, where Ga had 4 O at 1.86 Å. At a charge of +1, with one unpaired electron and 99% of the atoms' spin on one V, it has 4 O at 1.81 Å, where Ga had 4 O at 1.86 Å. At a charge of 0, with two unpaired electrons and 97% of the atoms' spin on one V, it has 4 O at 1.87 to 1.92 Å, where Ga had 4 O at 1.86 Å. At a charge of −1, with three unpaired electrons and 97% of the atoms' spin on one V, it has 4 O at 1.96 Å, where Ga had 4 O at 1.86 Å.", "At a charge of +2, DD-RSH-CAM leaves a force of 1.6 eV/Å, net of any in the perfect cell, on an atom, so that state might gain up to some tenths of an eV by relaxing."]}, "run_times": {"this_property": ["Our DFT code, r²SCAN DFPT permittivity and Born charges with their ground state (18 atoms, 32 k-points, further k-points of its own for the field's response): 11 s on 16 vCPUs (AMD EPYC).", "Our DFT code, RPA@r²SCAN dielectric matrix at one q-point with its ground state (18 atoms, 4 k-points, 1,136 empty bands, 150 eV screening cutoff): 35 s on 16 vCPUs (AMD EPYC).", "Our DFT code, DD-RSH-CAM single point (18 atoms, 3×3×3 k-mesh): 36 s on 16 vCPUs (AMD EPYC).", "Our DFT code, DD-RSH-CAM's screened stand-in single point with band energies (18 atoms, 3×3×3 k-mesh, bands at 1 k-point): 44 s on 16 vCPUs (AMD EPYC).", "Our DFT code, r²SCAN single point (18 atoms, 32 k-points): 5 s on 4 vCPUs (Intel Xeon 6975P-C).", "Our DFT code, HSE06 single point with band energies (18 atoms, 3×3×3 k-mesh, bands at 1 k-point): 40 s on 16 vCPUs (AMD EPYC).", "Our DFT code, r²SCAN single point with band energies (18 atoms, 75 k-points, bands at 4 k-points): 12 s on 4 vCPUs (AMD EPYC).", "Our DFT code, r²SCAN DFPT Γ-point phonons, permittivity and Born charges with their ground state (18 atoms, 32 k-points, further k-points of its own for the field's response): 28 s on 16 vCPUs (AMD EPYC).", "pydefect, finite-size charge corrections, 55 runs: 2 to 5 s each on 4 vCPUs, summing to 2.3 min.", "Our DFT code, DD-RSH-CAM single point of a supercell, 10 runs (72 atoms, 1 k-point): from 7.8 min to 53 min (both of those: spin-polarised) on 4 vCPUs (Intel Xeon), summing to 4.1 h.", "Its runs, timed or not, include those on the perfect crystal, and the semilocal search for the defect's structures."]}}